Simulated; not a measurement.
{"formula": "Ag2Au8Sn", "space_group": "C2/m", "property": "relaxed structure and formation energy", "method": {"name": "r²SCAN", "program": "dft", "known_error": "On alloys and other crystals with few anions or none in our tests, it missed measured formation enthalpies by 0.05 eV per atom and volumes by 1.5% on average. Its competing phases and elements may have used any of our builds. Put on one zero, their energies agreed within 0.13 meV per atom in nine of ten, but about one magnetic run in fifty ended in another state."}, "notes": ["A learned potential took the relaxation's first steps, and DFT finished it. No distortion of lower symmetry was looked for, except any that an order of spins or orbitals brings, so the crystal may be unstable against one.", "The values with spin–orbit coupling rest on a further run, with no atom moved. All the others leave it out.", "The hull is built from a list of measured and predicted phases of these elements, in the same method. Most of those were relaxed by a learned potential and then loosely by DFT, which in a few left the potential's cell as it was.", "In our tests the cohesive energies of 22 transition metals missed by 0.4 eV per atom on average, and a compound carries its elements' errors in proportion.", "The states at the Fermi level are averaged over about 0.1 eV.", "A label such as Au1 counts that element's sites, in the structure's order.", "The formation energy is relative to fcc Ag, fcc Au and grey Sn.", "Our list of phases has no other structure of this formula, so none was compared.", "r²SCAN puts grey tin, the reference for Sn, about 0.1 eV per atom too far below white tin, the metal (against the real difference in Mehl et al., arXiv:2010.07168). So a metal's formation energy can be about 0.1 eV too high for each Sn atom, as our fit to measured intermetallics also finds, with a wide scatter. That changes its energy above the hull only where elemental Sn is a competing phase."], "structure": {"cell": {"a": 14.995, "b": 4.175, "c": 6.586, "beta": 106.51}, "sites": [["Ag", "4i", 0.2736, 0, 0.3675], ["Au", "4i", 0.0925, 0, 0.4504], ["Au", "4i", 0.1841, 0, 0.9074], ["Au", "4i", 0.3615, 0, 0.8183], ["Au", "4i", 0.4512, 0, 0.2796], ["Sn", "2a", 0, 0, 0]], "relaxed_in": "r²SCAN", "before_relaxation": {"source": "a calculated one from the Alexandria database", "space_group": "C2/m", "cell": {"a": 15.113, "b": 4.231, "c": 6.638, "beta": 106.27}, "sites": [["Ag", "4i", 0.2735, 0, 0.3663], ["Au", "4i", 0.0926, 0, 0.4527], ["Au", "4i", 0.1841, 0, 0.9093], ["Au", "4i", 0.3619, 0, 0.8163], ["Au", "4i", 0.4519, 0, 0.279], ["Sn", "2a", 0, 0, 0]]}}, "values": {"formation_energy_eV_per_atom": -0.032, "energy_above_hull_meV_per_atom": 35, "cohesive_energy_eV_per_atom": 3.34, "band_gap_eV": 0.0, "states_at_fermi_level_per_eV_per_atom": 0.27, "unenhanced_sommerfeld_coefficient_mJ_per_K2_per_mol_of_atoms": 0.64, "density_g_per_cm3": 16.05, "volume_Å3_per_atom": 17.97, "magnetic_order": "none", "formation_energy_with_spin_orbit_eV_per_atom": -0.026, "band_gap_with_spin_orbit_eV": 0.0, "states_at_fermi_level_with_spin_orbit_per_eV_per_atom": 0.28, "dimensions_of_bonding": 3, "is_polar": false, "nearest_neighbours_Å": {"Au–Au": 2.86, "Ag–Au": 2.88, "Au–Sn": 2.9}, "neighbours": {"Ag": "10 Au at 2.88 to 2.95 Å and 2 Ag at 2.93 Å [cuboctahedron]", "Au1": "1 Sn at 2.90 Å, 3 Ag (2 at 2.91 and 1 at 2.92 Å) and 8 Au at 2.93 to 3.02 Å [cuboctahedron]", "Au2": "8 Au at 2.88 to 2.97 Å, 3 Ag (1 at 2.94 and 2 at 2.95 Å) and 1 Sn at 2.99 Å [cuboctahedron]", "Au3": "7 Au at 2.88 to 3.05 Å, 3 Ag (1 at 2.89 and 2 at 2.92 Å) and 2 Sn at 2.95 Å [cuboctahedron]", "Au4": "9 Au at 2.86 to 3.05 Å, 1 Ag at 2.88 Å and 2 Sn at 3.01 Å [cuboctahedron]", "Sn": "12 Au at 2.90 to 3.01 Å [cuboctahedron]"}, "lowest_mixture_of_other_formulas": [{"formula": "AgAu3", "space_group": "Pm-3m", "share_of_atoms": 0.654, "formation_energy_eV_per_atom": -0.06, "structure_is_from": "the Materials Project"}, {"formula": "AuSn", "space_group": "P6_3/mmc", "share_of_atoms": 0.182, "formation_energy_eV_per_atom": -0.13, "structure_is_from": "the Materials Project"}, {"formula": "AgAu8", "space_group": "I4/mmm", "share_of_atoms": 0.164, "formation_energy_eV_per_atom": -0.028, "structure_is_from": "Alexandria"}], "energy_above_that_mixture_meV_per_atom": 35}, "notes_on_the_results": {"notes": ["The relaxed crystal is itself among the listed phases, one from Alexandria.", "No lower state came from starting with parallel spins."]}, "run_times": {"relaxation_and_ground_state": ["The learned potential PET-MAD, first guess at the structure, which DFT may not use (11 atoms): 13 s on 4 vCPUs (Intel Xeon).", "r²SCAN single point, 2 runs (11 atoms): 15 s (200 k-points, light settings) and 18 s (64 k-points, spin-polarised) on 4 vCPUs (AMD EPYC).", "r²SCAN single point, 3 runs (11 atoms): from 10 s (200 k-points, spin-polarised, light settings) to 13 s (450 k-points) on 16 vCPUs (AMD EPYC), summing to 35 s.", "r²SCAN relaxation (11 atoms, 200 k-points, 6 steps): 13 s on 16 vCPUs (AMD EPYC).", "r²SCAN single point with band energies (11 atoms, 240 k-points, bands at 333 k-points): 21 s on 16 vCPUs (AMD EPYC).", "r²SCAN single point with density of states (11 atoms, 135 k-points, 1,080-point k-mesh for the density of states): 12 s on 16 vCPUs (AMD EPYC).", "r²SCAN+SOC single point with density of states (11 atoms, 135 k-points, 1,080-point k-mesh for the density of states): 66 s on 16 vCPUs (AMD EPYC).", "Together these used 42 vCPU-minutes."]}}